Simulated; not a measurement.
{"formula": "BaSrFe4O8", "space_group": "P-31m", "property": "electric field gradients and quadrupole couplings", "method": {"name": "r²SCAN+U (U = 2.5 eV on Fe)", "program": "dft", "known_error": "In our tests on 74 crystals, none a known magnet or with a U, 83 quadrupole couplings lay typically 10% from the measured ones, but small ones can be far off, and in four salts with nearly degenerate d orbitals Fe's Mössbauer splittings were mostly 1.6 to 3 times too large."}, "notes": ["The gradients are for atoms at rest. Vzz is the tensor's principal value of largest size. A coupling is the size of eQVzz/h, for the isotope's tabulated quadrupole moment Q (Stone, IAEA, INDC(NDS)-0833, 2021). A site's number counts its element's sites in the structure's order.", "The gradients are those of the magnetic state, whose order, uneven filling of the orbitals or slight distortion can give a site a gradient or an asymmetry that the structure's symmetry forbids. Where it makes a site's atoms differ, the largest is given. An NQR line leaves out the hyperfine field of that order, which would split it.", "The remaining notes are on the crystal's structure and ground state.", "In our tests on oxides, the gap in r²SCAN with a U missed measured ones by 0.5 eV on average, and was about as often too wide as too narrow.", "r²SCAN+U can choose the wrong magnetic order, or give one to a crystal that really has none."], "caution": "The crystal's structure or ground state is in some doubt; see the notes after the results.", "structure": {"cell": {"a": 5.457, "c": 8.085}, "sites": [["Ba", "1a", 0, 0, 0], ["Sr", "1b", 0, 0, 0.5], ["Fe", "4h", "1/3", "2/3", 0.2283], ["O", "2c", "1/3", "2/3", 0], ["O", "6k", 0.3389, 0, 0.2901]], "relaxed_in": "r²SCAN+U (U = 2.5 eV on Fe)", "starting_structure": "a measured one from the Crystallography Open Database"}, "values": {"sites": {"Ba": {"Vzz_1e21_V_per_m2": -4.05, "asymmetry": 0.0, "isotope": "137Ba", "quadrupole_coupling_size_MHz": 23.1, "highest_NQR_line_MHz": 11.6}, "Sr": {"Vzz_1e21_V_per_m2": -7.92, "asymmetry": 0.0, "isotope": "87Sr", "quadrupole_coupling_size_MHz": 58.4, "highest_NQR_line_MHz": 9.73}, "Fe": {"Vzz_1e21_V_per_m2": 1.29, "asymmetry": 0.0}, "O1": {"Vzz_1e21_V_per_m2": 4.98, "asymmetry": 0.0, "Vzz_axis": "along c (towards a neighbouring Fe)", "isotope": "17O", "quadrupole_coupling_size_MHz": 3.08, "highest_NQR_line_MHz": 0.925}, "O2": {"Vzz_1e21_V_per_m2": 3.4, "asymmetry": 0.57, "Vzz_axis": "at right angles to c", "isotope": "17O", "quadrupole_coupling_size_MHz": 2.1, "highest_NQR_line_MHz": 0.597}}}, "ground_state": {"method": "r²SCAN+U", "program": "dft", "energy_above_hull_meV_per_atom": 0, "magnetic_order": "antiferromagnetic"}, "notes_on_the_results": {"notes": ["By Löwdin's projections, O1's p orbital along the axis of Vzz holds 1.63 electrons, and the two across it 1.75 each on average; O2's p orbital along the axis of Vzz holds 1.67 electrons, and the two across it 1.74 each on average. These counts move charge from anions to cations, so they compare only between sites with like neighbours, and to about 0.03 electron. So small an imbalance says little about the gradient.", "The remaining notes are on the crystal's structure and ground state.", "Learned potentials relaxed some other structures of this formula and put them higher, and DFT didn't calculate them, so one may still be lower."]}, "run_times": {"this_property": ["r²SCAN+U single point with electric field gradients (14 atoms, 245 k-points, spin-polarised): 21 s on 16 vCPUs (AMD EPYC).", "r²SCAN+U single point (14 atoms, 245 k-points, spin-polarised): 24 s on 16 vCPUs (AMD EPYC).", "Together these used 12 vCPU-minutes."]}}